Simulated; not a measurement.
{"molecule": "NiMe2(tmeda)", "what": "How dimethyl(tetramethylethylenediamine)nickel ionises, takes up an electron and breaks into ions, in the gas", "formula": "C8H22N2Ni", "ligands": {"Me": "methyl", "tmeda": "tetramethylethylenediamine"}, "about": "Each species is calculated as one molecule in vacuum, in its lowest form found. Molecules are chosen to fill series, and some have never been made.", "series": ["The ions of NiMe2L (L neutral), in the gas", "Ions by the loss of Me from NiMe2L (L neutral), in the gas", "Ions by the loss of L from NiMe2L (L neutral), in the gas"], "method": {"program": "PySCF 2.15.1, with density fitting. Our own code converges most of its orbitals, by direct minimisation, moves the atoms, and does some of its sums in a faster order.", "structures": "Relaxed in ωB97X-D3(BJ) and def2-TZVP (def2-SVP on C and H past 12 atoms), with core potentials beyond Kr, and with diffuse s and p functions for an anion. Differences of its forces gave the harmonic vibrations. Hirshfeld's charges and spins rest on spherical, spin-restricted Hartree–Fock atoms in their ground configurations, with fractional fillings.", "search": "A neutral's shapes, conformers and spins were searched with the learned potential OrbMol-v2, and then with DFT. Each ion was relaxed in its likely spins, first in def2-SVP, from the neutral's structure, from forms that the potential proposed and, with up to 8 atoms, from stretched and bent ones. It's the lowest form that any start reached, even if its bonds changed. Other isomers weren't searched for, and may lie lower. For tmeda⁺, a low form with other bonds that the search had passed over was then tried in ωB97M-V. Whatever its spin, such a further form is given only if, with the shared terms, it's over 0.05 eV below the first in ωB97M-V, and below it in another functional too.", "energies": "Differences of single points on those structures, with all electrons and scalar relativity (X2C), in x2c-TZVPPall with diffuse s, p and d functions (on H, x2c-TZVPall with a diffuse s). Each electronic state is the lowest found in ωB97X-D3(BJ), and the other methods start from it. Open shells are unrestricted, and so is a singlet where that was found to lower it. The main method is ωB97M-V, whose VV10 term is added after convergence, and B2GP-PLYP is a double hybrid. Each species has the spin that is lowest in ωB97M-V, unless all three other functionals put another lower. PBE0, and r²SCAN more so, tend to spread a hole or an extra electron too widely, which makes such ions too stable. An anion counts only if it holds its electron, in ωB97M-V and at its own structure, since the energy of one that doesn't depends on the basis.", "shared_terms": "Every method's value includes the same spin–orbit shift, from two-component X2C with Boettger's screening, in a split-valence basis, with 30% exact and 70% non-collinear Slater exchange, whose spin part is scaled where a transition metal's spin would otherwise change. In tests that scaling itself lowered a state by up to 0.14 eV (2% of an ionisation energy), and which states had it isn't recorded. The shift can also miss much of a degenerate level's lowering, which matters most in small radicals of heavy metals. Adiabatic values and thresholds are for 0 K, with the same unscaled zero-point energies. Vertical ones have none. An affinity is positive where the anion lies below the neutral.", "neutrals_whose_search_was_refined_in_PBE0-D3(BJ)_in_dft": ["NiMe2(tmeda)", "NiMe(tmeda)", "CH3", "NiMe2", "tmeda"]}, "checks_against_measurements": ["On 24 measured vertical ionisation energies of transition metals' compounds (d⁰ and d¹⁰ halides and oxides, metallocenes and two carbonyls), ωB97M-V is off by a mean of 0.22 eV (2.3%), which passes the limit of 5% that was set beforehand, as do its trends. It had no case like this one, so this counts as unchecked.", "On 23 measured adiabatic ionisation energies of transition metals' compounds (small oxides, carbonyls, Cp compounds and three monofluorides), ωB97M-V is off by a mean of 0.22 eV (2.9%), which passes the limit of 5% that was set beforehand, as do its trends. It had no case like this one, so this counts as unchecked.", "On 36 measured adiabatic electron affinities of transition metals' compounds (mostly oxides and carbonyls, with only two halides), ωB97M-V is off by a mean of 0.20 eV (9.8%), which passes the limit of 12% that was set beforehand, as do its trends. It had no case like this one, so this counts as unchecked.", "On 14 measured vertical detachment energies (two thirds of them of metal halides' closed-shell anions), ωB97M-V is off by a mean of 0.13 eV (2.7%), but that is too few to judge. It gave no value for 1 more. Its mean signed error is -2.0%, and its largest is 0.22 eV. Its differences between related molecules are 17% off, and 5 of the 5 that are clearly not zero have the right sign. The other methods' mean errors are PBE0-D3(BJ) 11.1% on 14, r²SCAN-D4 15.0% on 14, B2GP-PLYP-D3(BJ) 5.4% on 14, CCSD(T) 1.2% on 14.", "On 16 measured thresholds of dissociative ionisation (of halomethanes, three hydrides and three carbonyls), ωB97M-V is off by a mean of 0.25 eV (2.1%), which passes the limit of 3% that was set beforehand, as do its trends. It had no case like this one, so this counts as unchecked.", "Vertical affinities and the other thresholds have no check of their own."], "check_of_the_search": "120 of these molecules, of up to 25 atoms, were drawn at random and calculated again from other starts, with twice the search. Of 63 main-group ones, 59 kept their ionisation energies and adiabatic affinity within 0.05 eV (about 0.5% of an ionisation energy), and in 1 a value changed by over 0.2 eV or only one search found the ion. Of 57 with a transition metal, 54 kept their ionisation energies and adiabatic affinity within 0.05 eV (about 0.5% of an ionisation energy), and in none a value changed by over 0.2 eV or only one search found the ion.", "check_in_a_second_code": "Psi4 1.11 repeated ωB97M-V's single points for 56 small molecules drawn at random, from its own first guess and with no search for the electronic state. Of 99 adiabatic ionisation energies and affinities, 88 agree within 0.02 eV (about 0.2% of an ionisation energy, or 1% of an affinity), and 9 differ by over 0.1 eV. In 8 of those Psi4's total energies are the higher, as they would be if it stopped in a higher state. The median difference is 0.3 meV. ", "doubts": ["Some of these results are doubtful; see the notes after them."], "ionisation": {"vertical_ionisation_energy": {"eV": {"ωB97M-V": 5.83, "PBE0-D3(BJ)": 5.62, "r²SCAN-D4": 5.79, "B2GP-PLYP-D3(BJ)": 6.3}, "agreement": "They agree on its sign, and span 0.68 eV (12% of ωB97M-V's).", "of_which_eV": {"spin–orbit": -0.01}}, "adiabatic_ionisation_energy": {"eV": {"ωB97M-V": 5.74, "PBE0-D3(BJ)": 5.56, "r²SCAN-D4": 5.63, "B2GP-PLYP-D3(BJ)": 6.3}, "agreement": "They agree on its sign, and span 0.74 eV (13% of ωB97M-V's).", "of_which_eV": {"zero-point": 0.03, "spin–orbit": 0.0}}, "the_ion's_relaxation_from_the_neutral's_structure_in_ωB97M-V_eV": -0.13, "the_orbital_that_is_emptied_in_ωB97M-V": {"percent_on": {"Ni 3d": 88, "Ni 4s": 8}, "rms_radius_Å": 0.9, "without_that_electron_it_is_a": "doublet"}}, "attachment": {"adiabatic_electron_affinity": {"the_ion_is": "loosely held pieces", "eV": {"ωB97M-V": 0.19, "PBE0-D3(BJ)": 0.13, "r²SCAN-D4": -0.3, "B2GP-PLYP-D3(BJ)": 0.07}, "agreement": "They disagree on its sign, and span 0.49 eV (258% of ωB97M-V's).", "of_which_eV": {"zero-point": 0.25, "spin–orbit": 0.02}}, "anion's_vertical_detachment_energy": {"the_ion_is": "loosely held pieces", "eV": {"ωB97M-V": 1.88, "PBE0-D3(BJ)": 1.71, "r²SCAN-D4": 1.77, "B2GP-PLYP-D3(BJ)": 2.25}, "agreement": "They agree on its sign, and span 0.54 eV (29% of ωB97M-V's).", "of_which_eV": {"spin–orbit": 0.01}}, "the_extra_electron's_orbital_in_the_relaxed_anion_in_ωB97M-V": {"percent_on": {"Ni 3d": 65, "Ni 4s": 28}, "rms_radius_Å": 1.4, "without_that_electron_it_is_a": "triplet"}, "notes": ["At the neutral's structure, NiMe2(tmeda)⁻ isn't bound in these calculations, so no vertical affinity is given.", "NiMe2(tmeda)⁻ has 2 stretched or broken Ni–N bonds (4.22, 4.58 Å). Without the long bonds, its pieces are C2H6Ni (Hirshfeld charge -0.91) and C6H16N2 (Hirshfeld charge -0.09).", "A spectrum is unlikely to show the adiabatic value, since that form is so unlike the neutral, and a barrier may lie between them.", "In the search's def2-SVP, the lowest form with the neutral's bonds is a doublet 0.6 eV higher, which may not be a minimum.", "With its dipole of 6.9 D in ωB97M-V, the neutral probably does hold an electron at its own structure, in a diffuse orbital, by up to a few tenths of an eV."]}, "breaking": {"a_threshold_is": "The least energy that an electron has to bring, for two parts at rest in their lowest forms. An ion can appear later than that, since no barrier or rate of breaking is calculated, and attachment happens only at the molecule's resonances, which aren't calculated either. A negative threshold means that the step gives out energy. To break a bond into neutrals or an ion pair, an electron usually has to excite the molecule first, which can take several eV more than the energy given. Only the breaks that are listed were calculated, and another, such as one within a ligand or the loss of H2 or HX, may need less.", "breaks": [{"parts": [{"species": "NiMe(tmeda)", "name": "methyl(tetramethylethylenediamine)nickel", "spins": {"NiMe(tmeda)": "doublet", "NiMe(tmeda)⁺": "triplet"}, "in_ωB97M-V_eV": {"adiabatic ionisation energy": 5.35}, "notes": ["No form of NiMe(tmeda)⁻ was found that holds its electron and lies less than 1 eV above NiMe(tmeda), in ωB97X-D3(BJ) and without zero-point energy."]}, {"species": "CH3", "name": "methyl radical", "spins": {"CH3": "doublet", "CH3⁺": "singlet", "CH3⁻": "singlet"}, "in_ωB97M-V_eV": {"adiabatic ionisation energy": 9.74, "adiabatic electron affinity": 0.05}}], "thresholds": [{"bond dissociation energy at 0 K": "NiMe2(tmeda) → NiMe(tmeda) + CH3", "eV": {"ωB97M-V": 1.91, "PBE0-D3(BJ)": 1.83, "r²SCAN-D4": 2.1, "B2GP-PLYP-D3(BJ)": 1.74}, "agreement": "They agree on its sign, and span 0.36 eV (19% of ωB97M-V's).", "of_which_eV": {"zero-point": -0.26, "spin–orbit": 0.0}}, {"dissociative ionisation": "e⁻ + NiMe2(tmeda) → NiMe(tmeda)⁺ + CH3 + 2 e⁻", "eV": {"ωB97M-V": 7.26, "PBE0-D3(BJ)": 7.05, "r²SCAN-D4": 7.3, "B2GP-PLYP-D3(BJ)": 7.61}, "agreement": "They agree on its sign, and span 0.56 eV (8% of ωB97M-V's).", "of_which_eV": {"zero-point": -0.21, "spin–orbit": 0.0}, "dissociation_energy_of_NiMe2(tmeda)⁺_into_these_in_ωB97M-V_eV": 1.52}, {"dissociative ionisation": "e⁻ + NiMe2(tmeda) → NiMe(tmeda) + CH3⁺ + 2 e⁻", "eV": {"ωB97M-V": 11.65, "PBE0-D3(BJ)": 11.82, "r²SCAN-D4": 12.25, "B2GP-PLYP-D3(BJ)": 11.52}, "agreement": "They agree on its sign, and span 0.73 eV (6% of ωB97M-V's).", "of_which_eV": {"zero-point": -0.22, "spin–orbit": 0.0}, "dissociation_energy_of_NiMe2(tmeda)⁺_into_these_in_ωB97M-V_eV": 5.91}, {"dissociative attachment": "e⁻ + NiMe2(tmeda) → NiMe(tmeda) + CH3⁻", "eV": {"ωB97M-V": 1.86, "PBE0-D3(BJ)": 1.9, "r²SCAN-D4": 2.23, "B2GP-PLYP-D3(BJ)": 1.79}, "agreement": "They agree on its sign, and span 0.44 eV (24% of ωB97M-V's).", "of_which_eV": {"zero-point": -0.29, "spin–orbit": 0.0}, "dissociation_energy_of_NiMe2(tmeda)⁻_into_these_in_ωB97M-V_eV": 2.05}, {"ion pair": "e⁻ + NiMe2(tmeda) → NiMe(tmeda)⁺ + CH3⁻ + e⁻", "eV": {"ωB97M-V": 7.21, "PBE0-D3(BJ)": 7.13, "r²SCAN-D4": 7.43, "B2GP-PLYP-D3(BJ)": 7.66}, "agreement": "They agree on its sign, and span 0.53 eV (7% of ωB97M-V's).", "of_which_eV": {"zero-point": -0.24, "spin–orbit": 0.0}}]}, {"parts": [{"species": "NiMe2", "name": "dimethylnickel", "spins": {"NiMe2": "triplet", "NiMe2⁺": "doublet", "NiMe2⁻": "doublet"}, "in_ωB97M-V_eV": {"adiabatic ionisation energy": 7.7, "adiabatic electron affinity": 1.61}}, {"species": "tmeda", "name": "tetramethylethylenediamine", "spins": {"tmeda": "singlet", "tmeda⁺": "doublet"}, "in_ωB97M-V_eV": {"adiabatic ionisation energy": 7.19}, "notes": ["No form of tmeda⁻ was found that holds its electron and lies less than 1 eV above tmeda, in ωB97X-D3(BJ) and without zero-point energy."]}], "thresholds": [{"bond dissociation energy at 0 K": "NiMe2(tmeda) → NiMe2 + tmeda", "eV": {"ωB97M-V": 1.73, "PBE0-D3(BJ)": 1.64, "r²SCAN-D4": 2.03, "B2GP-PLYP-D3(BJ)": 2.33}, "agreement": "They agree on its sign, and span 0.69 eV (40% of ωB97M-V's).", "of_which_eV": {"zero-point": -0.21, "spin–orbit": -0.01}}, {"dissociative ionisation": "e⁻ + NiMe2(tmeda) → NiMe2⁺ + tmeda + 2 e⁻", "eV": {"ωB97M-V": 9.43, "PBE0-D3(BJ)": 9.25, "r²SCAN-D4": 9.58, "B2GP-PLYP-D3(BJ)": 10.03}, "agreement": "They agree on its sign, and span 0.78 eV (8% of ωB97M-V's).", "of_which_eV": {"zero-point": -0.15, "spin–orbit": -0.01}, "dissociation_energy_of_NiMe2(tmeda)⁺_into_these_in_ωB97M-V_eV": 3.69}, {"dissociative ionisation": "e⁻ + NiMe2(tmeda) → NiMe2 + tmeda⁺ + 2 e⁻", "eV": {"ωB97M-V": 8.92, "PBE0-D3(BJ)": 8.43, "r²SCAN-D4": 8.63, "B2GP-PLYP-D3(BJ)": 9.29}, "agreement": "They agree on its sign, and span 0.86 eV (10% of ωB97M-V's).", "of_which_eV": {"zero-point": -0.24, "spin–orbit": -0.01}, "dissociation_energy_of_NiMe2(tmeda)⁺_into_these_in_ωB97M-V_eV": 3.18}, {"dissociative attachment": "e⁻ + NiMe2(tmeda) → NiMe2⁻ + tmeda", "eV": {"ωB97M-V": 0.13, "PBE0-D3(BJ)": 0.17, "r²SCAN-D4": 0.61, "B2GP-PLYP-D3(BJ)": 0.55}, "agreement": "They agree on its sign, and span 0.48 eV (369% of ωB97M-V's).", "of_which_eV": {"zero-point": -0.27, "spin–orbit": -0.03}, "dissociation_energy_of_NiMe2(tmeda)⁻_into_these_in_ωB97M-V_eV": 0.31}, {"ion pair": "e⁻ + NiMe2(tmeda) → NiMe2⁻ + tmeda⁺ + e⁻", "eV": {"ωB97M-V": 7.31, "PBE0-D3(BJ)": 6.96, "r²SCAN-D4": 7.21, "B2GP-PLYP-D3(BJ)": 7.5}, "agreement": "They agree on its sign, and span 0.54 eV (7% of ωB97M-V's).", "of_which_eV": {"zero-point": -0.3, "spin–orbit": -0.03}}]}], "notes": ["In ωB97M-V the lowest dissociative ionisation here is e⁻ + NiMe2(tmeda) → NiMe(tmeda)⁺ + CH3 + 2 e⁻, at 7.26 eV. It's the lowest in the other methods too.", "In ωB97M-V the lowest dissociative attachment here is e⁻ + NiMe2(tmeda) → NiMe2⁻ + tmeda, at 0.13 eV. It's the lowest in the other methods too."]}, "structures": [{"species": "NiMe2(tmeda)", "spin": "singlet", "spins_relaxed": ["singlet", "triplet"], "electronic_energies_of_other_low_spins_over_this_one_eV": {"triplet": {"ωB97M-V": 0.33, "PBE0-D3(BJ)": 0.32, "r²SCAN-D4": 0.68, "B2GP-PLYP-D3(BJ)": 0.81}}, "in_ωB97X-D3(BJ)": {"parts": [{"part": "Ni", "count": 1, "Hirshfeld_charge_e": 0.01}, {"part": "Me", "count": 2, "distances_Å": {"Ni–C": 1.918}, "Hirshfeld_charge_e": -0.23}, {"part": "tmeda", "count": 1, "distances_Å": {"Ni–N": [2.087, 2.087]}, "Hirshfeld_charge_e": 0.44}], "angles_degrees": {"C–Ni–C": [87], "C–Ni–N": [94, 178], "N–Ni–N": [85]}, "zero_point_energy_eV": 8.21, "atoms_Å": "Ni 0.000 0.000 0.000; C -1.666 -0.170 0.935; H -1.579 -0.678 1.909; H -2.363 -0.773 0.321; H -2.160 0.804 1.128; C 0.509 -1.669 0.795; H -0.332 -2.363 0.951; H 0.951 -1.474 1.791; H 1.269 -2.220 0.204; C 2.978 0.024 -0.101; N 1.824 0.246 -0.983; C 1.879 -0.696 -2.110; C 1.839 1.637 -1.466; C 0.465 2.026 -1.972; N -0.544 1.789 -0.926; C -0.516 2.863 0.077; C -1.878 1.725 -1.540; H 2.897 0.680 0.777; H 3.928 0.233 -0.629; H 2.979 -1.015 0.247; H 1.837 -1.721 -1.724; H 2.808 -0.561 -2.697; H 1.013 -0.553 -2.770; H 2.123 2.282 -0.623; H 2.601 1.780 -2.256; H 0.198 1.409 -2.842; H 0.456 3.081 -2.308; H -1.255 2.646 0.857; H -0.744 3.844 -0.384; H 0.471 2.912 0.556; H -2.632 1.565 -0.763; H -1.919 0.877 -2.237; H -2.109 2.660 -2.087"}}, {"species": "NiMe2(tmeda)⁺", "spin": "doublet", "⟨S²⟩_in_ωB97M-V": 0.79, "spins_relaxed": ["doublet", "quartet"], "starts_relaxed": {"by the learned potential": 42, "by DFT": 5}, "in_ωB97X-D3(BJ)": {"parts": [{"part": "Ni", "count": 1, "Hirshfeld_charge_e": 0.28, "Hirshfeld_spin": 0.98}, {"part": "Me", "count": 1, "distances_Å": {"Ni–C": 1.897}, "Hirshfeld_charge_e": 0.0, "Hirshfeld_spin": -0.07}, {"part": "Me", "count": 1, "distances_Å": {"Ni–C": 1.914}, "Hirshfeld_charge_e": 0.02, "Hirshfeld_spin": 0.01}, {"part": "tmeda", "count": 1, "distances_Å": {"Ni–N": [2.064, 2.074]}, "Hirshfeld_charge_e": 0.7, "Hirshfeld_spin": 0.09}], "angles_degrees": {"C–Ni–C": [83], "C–Ni–N": [101, 105, 122, 165], "N–Ni–N": [87]}, "zero_point_energy_eV": 8.241, "atoms_Å": "Ni 0.000 0.000 0.000; C -1.454 -0.195 1.204; H -1.991 -1.149 1.144; H -0.850 -0.169 2.135; H -2.168 0.638 1.194; C -1.334 -0.454 -1.296; H -1.219 -1.539 -1.446; H -2.383 -0.212 -1.102; H -0.965 0.099 -2.175; C 2.685 -0.855 -0.022; N 1.794 -0.192 -1.001; C 1.767 -0.983 -2.246; C 2.235 1.193 -1.283; C 1.962 2.094 -0.090; N 0.549 1.969 0.347; C -0.341 2.776 -0.515; C 0.412 2.417 1.748; H 2.343 -1.887 0.140; H 3.726 -0.882 -0.386; H 2.667 -0.329 0.944; H 2.776 -1.055 -2.686; H 1.400 -1.996 -2.031; H 1.094 -0.512 -2.973; H 1.677 1.542 -2.163; H 3.308 1.218 -1.544; H 2.603 1.813 0.757; H 2.202 3.142 -0.338; H -0.233 2.474 -1.565; H -0.101 3.849 -0.424; H -1.384 2.611 -0.216; H -0.641 2.363 2.051; H 0.761 3.457 1.860; H 1.005 1.769 2.409"}}, {"species": "NiMe2(tmeda)⁻", "spin": "doublet", "⟨S²⟩_in_ωB97M-V": 0.76, "starts_relaxed": {"by the learned potential": 22, "by DFT": 3}, "in_ωB97X-D3(BJ)": {"parts": [{"part": "Ni", "count": 1, "Hirshfeld_charge_e": -0.06, "Hirshfeld_spin": 1.0}, {"part": "Me", "count": 2, "distances_Å": {"Ni–C": 1.999}, "Hirshfeld_charge_e": -0.42, "Hirshfeld_spin": 0.0}, {"part": "tmeda", "count": 1, "distances_Å": {"Ni–N": [4.218, 4.578]}, "Hirshfeld_charge_e": -0.09, "Hirshfeld_spin": -0.01}], "angles_degrees": {"C–Ni–C": [179], "C–Ni–N": [78, 84, 95, 101], "N–Ni–N": [51]}, "zero_point_energy_eV": 7.955, "atoms_Å": "Ni 0.000 0.000 0.000; C -1.772 -0.921 -0.069; H -2.634 -0.231 0.062; H -1.937 -1.433 -1.042; H -1.874 -1.707 0.709; C 1.763 0.939 0.041; H 2.619 0.236 -0.054; H 1.930 1.493 0.991; H 1.877 1.687 -0.773; C -0.226 1.649 -3.463; N -1.557 2.209 -3.238; C -2.570 1.224 -3.593; C -1.743 2.609 -1.837; C -0.823 3.754 -1.425; N -1.260 4.397 -0.183; C -1.158 3.492 0.960; C -0.482 5.597 0.059; H -0.006 0.794 -2.791; H 0.547 2.413 -3.294; H -0.147 1.315 -4.510; H -3.575 1.658 -3.461; H -2.457 0.939 -4.653; H -2.508 0.305 -2.973; H -1.594 1.737 -1.169; H -2.783 2.955 -1.720; H -0.840 4.513 -2.225; H 0.220 3.390 -1.321; H -1.790 2.605 0.814; H -1.503 4.014 1.867; H -0.123 3.130 1.122; H 0.604 5.388 0.190; H -0.841 6.100 0.973; H -0.595 6.299 -0.784"}}], "notes_on_the_results": {"doubts": ["In the reference determinant of B2GP-PLYP-D3(BJ), NiMe2(tmeda)⁺ is a mixture of spins (⟨S²⟩ is 1.26, against 0.75 for a pure doublet), which makes B2GP-PLYP-D3(BJ) less sure.", "The methods disagree on the spin of NiMe2: the singlet is lower in r²SCAN-D4 and B2GP-PLYP-D3(BJ), by up to 0.52 eV. The relaxed NiMe2 is taken as the triplet in every method.", "In the reference determinant of B2GP-PLYP-D3(BJ), NiMe2⁺ is a mixture of spins (⟨S²⟩ is 1.20, against 0.75 for a pure doublet), which makes B2GP-PLYP-D3(BJ) less sure.", "In the reference determinant of B2GP-PLYP-D3(BJ), NiMe2⁻ is a mixture of spins (⟨S²⟩ is 1.05, against 0.75 for a pure doublet), which makes B2GP-PLYP-D3(BJ) less sure.", "In the reference determinant of B2GP-PLYP-D3(BJ), NiMe2(tmeda)⁺ at the neutral's structure is a mixture of spins (⟨S²⟩ is 1.19, against 0.75 for a pure doublet), which makes B2GP-PLYP-D3(BJ) less sure."]}, "run_times": ["ωB97X-D3(BJ) relaxations of a neutral species, with its vibrations, and its single points in four functionals and with spin–orbit coupling, and its ions at that structure, its Hartree–Fock orbitals and its dipole in small fields, in PySCF, 2 runs (29 to 33 atoms): 3,022 to 3,246 s each on 16 vCPUs (AMD EPYC).", "search over the ions' shapes, conformers and spins, with the learned potential OrbMol-v2, 5 runs (4 to 33 atoms): 24 to 345 s each on 4 vCPUs (AMD EPYC).", "ωB97X-D3(BJ) relaxations of a cation, with its vibrations, and its single points in four functionals and with spin–orbit coupling, in PySCF, 2 runs (29 to 33 atoms): 2,357 to 2,660 s each on 16 vCPUs (AMD EPYC).", "ωB97X-D3(BJ) relaxations of an anion, with its vibrations, and its single points in four functionals and with spin–orbit coupling, in PySCF (33 atoms): 6,600 s on 16 vCPUs (AMD EPYC).", "ωB97X-D3(BJ) relaxations of an anion, in PySCF (29 atoms): 1,111 s on 16 vCPUs (AMD EPYC).", "ωB97X-D3(BJ) relaxations of a neutral species, with its vibrations, and its single points in four functionals and with spin–orbit coupling, and its ions at that structure, its Hartree–Fock orbitals and its dipole in small fields, in PySCF, 2 runs (4 to 9 atoms): 35 to 645 s each on 4 vCPUs (AMD EPYC, Intel Xeon).", "ωB97X-D3(BJ) relaxations of a cation, with its vibrations, and its single points in four functionals and with spin–orbit coupling, in PySCF, 2 runs (4 to 9 atoms): 17 to 409 s each on 4 vCPUs (AMD EPYC).", "ωB97X-D3(BJ) relaxations of an anion, with its vibrations, and its single points in four functionals and with spin–orbit coupling, in PySCF, 2 runs (4 to 9 atoms): 29 to 984 s each on 4 vCPUs (AMD EPYC).", "ωB97X-D3(BJ) relaxations of a neutral species, with its vibrations, and its single points in four functionals and with spin–orbit coupling, and its ions at that structure, its Hartree–Fock orbitals and its dipole in small fields, in PySCF (24 atoms): 920 s on 8 vCPUs (AMD EPYC).", "ωB97X-D3(BJ) relaxations of a cation, with its vibrations, and its single points in four functionals and with spin–orbit coupling, in PySCF, 2 runs (24 atoms): 531 to 1,461 s each on 8 vCPUs (AMD EPYC).", "ωB97X-D3(BJ) relaxations of an anion, in PySCF (24 atoms): 140 s on 8 vCPUs (AMD EPYC)."]}